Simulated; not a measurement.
{"formula": "Ba2Ti2O5", "space_group": "Pmmm", "property": "magnetic moments under pressure", "method": {"name": "r²SCAN+U (U = 1.4 eV on Ti), from cells of slightly less and more volume with the shape and atoms relaxed, at 0 K", "program": "dft", "known_error": "In our tests of r²SCAN on three strongly magnetic metals, the net moment's fall with pressure was within 12% of the measured one in two of them, but three times too small in YFe₂, and in 29 crystals whose d ln m/d ln V was 1 or more, another meta-GGA found no magnetic order in half, and typically differed by a factor of two in the rest."}, "notes": ["The remaining notes are on the crystal's structure and ground state.", "r²SCAN+U can choose the wrong magnetic order, or give one to a crystal that really has none."], "caution": "Some of these results are doubtful; see the notes after them.", "structure": {"cell": {"a": 4.008, "b": 4.04, "c": 8.001}, "sites": [["Ba", "2q", 0, 0, 0.2426], ["Ti", "1f", 0.5, 0.5, 0], ["Ti", "1h", 0.5, 0.5, 0.5], ["O", "1b", 0.5, 0, 0], ["O", "1e", 0, 0.5, 0], ["O", "1g", 0, 0.5, 0.5], ["O", "2t", 0.5, 0.5, 0.2534]], "relaxed_in": "r²SCAN+U (U = 1.4 eV on Ti)", "starting_structure": "a calculated one from the Open Quantum Materials Database"}, "values": {"log_moment_slope_with_log_volume": null, "hydrostatic_bulk_modulus_GPa": 134}, "ground_state": {"method": "r²SCAN+U", "program": "dft", "energy_above_hull_meV_per_atom": 34, "magnetic_order": "ferromagnetic", "kind_of_order_is_decided_in_this_method": false}, "notes_on_the_results": {"notes": ["With 2% less and more volume (steps of 0.02 in ln V), and the shape and atoms relaxed, in the same magnetic order, the pressure changes by +2.72 and −2.65 GPa, which is a bulk modulus of 134 GPa. Each 1% of volume changes a by 0.26%, b by 0.56% and c by 0.18%.", "The integral of the spin density's size, which is 0.09 μB per atom, changes by −1.41% when squeezed and by +2.52% when stretched. Those make no single slope, as where the spin state changes. The squeezed side alone gives a d ln m/d ln V of 0.70 and the stretched side 1.26, and neither counts as a result.", "Its elastic constants didn't settle whether the structure is mechanically stable, and these results are for it with its symmetry kept.", "The remaining notes are on the crystal's structure and ground state.", "The lowest calculated mixture of competing phases rests on the fitted energy of Ti, with which that metal's compounds are usually off by 0.1 eV for each of its atoms, and seldom by over 0.3. Alloys and other metal-rich compounds of Ti are left out in r²SCAN+U, and one of them might lower the mixture.", "The magnetic order is undecided, since the lowest states are too close to rank with confidence.", "The crystal comes out as a metal with its U, which suits insulators: a U favours moments, and an order of charges or orbitals that would open a gap can be missed."]}, "run_times": {"this_property": ["r²SCAN+U relaxation in a fixed cell, 8 runs (9 atoms, 648 k-points, spin-polarised): from 13 s (3 steps) to 56 s (4 steps) on 16 vCPUs, summing to 4.3 min."]}}